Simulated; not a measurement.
{"formula": "Ni3RhGa4", "space_group": "R3", "property": "orbital make-up of the electronic states", "method": {"name": "r²SCAN, with Löwdin's projections of the states", "program": "our DFT code", "known_error": "In our tests on 61 crystals, our DFT code and VASP agreed within 0.05 eV on a centre and 1 point on a share nine times in ten, but another choice of orbitals often changes a share by 10 to 60% of itself, and typically moves a centre by 0.1 eV, or by 0.3 for an early metal's d and 0.7 for a metal's p."}, "notes": ["Our DFT code projects the states on free atoms' orbitals, made orthogonal by Löwdin's method, and our own script averages over energy, so counts and shares are approximate.", "A shell's centre is the mean energy of the middle 80% of its filled states, over all its element's atoms, and its marks are the means around their 10% and 90% points. Its count includes its share of the bonds, so a formally empty shell has one too.", "Energies are from the Fermi level, and states are counted down to −12 eV, or −17 for Ga 4s and Ga 4p. A shell may have gaps between its marks, so its centre is a mean and needn't be a level. Weight in a distant band can pull a mark far out, and the centre too.", "Densities of states are of both spins, and are converged to about 5%, except beside narrow peaks and in dips. Those at the Fermi level are averaged over about 0.1 eV, so beside a steep edge they take in its tail.", "The rest of the states lies in shells that aren't named, such as most elements' outer s, or in no orbital, as between the atoms. Most metals' empty p shells aren't projected on, so their neighbours' counts and shares take in part of that weight."], "values": {"filled_shells": {"Ni 3d": {"electrons_per_atom": 8.9, "centre_eV": -1.85, "lower_mark_eV": -3.4, "upper_mark_eV": -0.8}, "Rh 4d": {"electrons_per_atom": 8.4, "centre_eV": -2.79, "lower_mark_eV": -5.2, "upper_mark_eV": -0.9}, "Ga 4s": {"electrons_per_atom": 1.1, "centre_eV": -7.03, "lower_mark_eV": -10.2, "upper_mark_eV": -2.5}, "Ga 4p": {"electrons_per_atom": 2.3, "centre_eV": -4.16, "lower_mark_eV": -8.6, "upper_mark_eV": -1.0}}, "states_at_the_fermi_level_per_eV_per_atom": 0.57, "mean_states_per_eV_per_atom_in_ranges_from_the_fermi_level": {"−1.5 to 0 eV": 1.14, "−0.3 to 0 eV": 0.69, "0 to 0.3 eV": 0.44, "0 to 1.5 eV": 0.25}, "shares_at_the_fermi_level_percent": {"Ni 3d": 45, "Ga 4p": 29, "Rh 4d": 13, "Ga 4s": 7, "the rest": 6}, "states_at_the_fermi_level_per_eV_per_atom_of_its_element": {"Ni 3d": 0.69, "Rh 4d": 0.61, "Ga 4s": 0.082, "Ga 4p": 0.33}}, "structure": {"cell": {"a": 6.589, "c": 8.15}, "sites": [["Ni", "9b", 0.0248, 0.7683, 0], ["Rh", "3a", 0, 0, 0.5219], ["Ga", "3a", 0, 0, 0.2201], ["Ga", "9b", 0.1063, 0.3997, 0.4336]], "relaxed_in": "r²SCAN", "starting_structure": "a calculated one, made by putting other elements into a structure from the Materials Project or the Crystallography Open Database and relaxing it with the learned potential PET-OMat"}, "ground_state": {"method": "r²SCAN", "program": "our DFT code", "energy_above_hull_meV_per_atom": 37, "magnetic_order": "none"}, "notes_on_the_results": {"notes": ["Within 1.5 eV of the Fermi level the density of states, per eV and atom and averaged over about 0.1 eV, is highest (2.35) at −1.35 eV. It stays above half of that from −2.78 to −0.93 eV, which reaches beyond those 1.5 eV. Within 1.5 eV of the Fermi level it is lowest (0.14) at +0.60 eV."]}, "run_times": {"this_property": ["Our DFT code, r²SCAN single point with density of states (8 atoms, 8×8×8 k-mesh, 14×14×14 k-mesh for the density of states): 38 s on 16 vCPUs (AMD EPYC)."]}}